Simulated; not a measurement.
{"formula": "Ca2Ag2Sn", "space_group": "P4/mbm", "property": "plasma frequency and Fermi velocity", "method": {"name": "r²SCAN", "program": "The DFT code and BoltzTraP2 26.3.1", "known_error": "In our tests on 28 metals, its plasma frequencies missed the measured ones by 13% in the median and were mostly too high, most of all in the magnets Fe and FeSn, at 1.7 and 2.6 times the measured."}, "notes": ["BoltzTraP2 interpolated the bands from 216 irreducible k-points. The sums over the Fermi surface are at 300 K, without spin–orbit coupling. The plasma frequency is Drude's, unscreened. All electrons are taken to have one mean free path λ, which isn't calculated. Correlations that make electrons heavier are left out."], "caution": "The crystal's structure or ground state is in some doubt; see the notes after the results.", "values": {"plasma_frequency_eV": 4.3, "rms_fermi_velocity_1e5_m_per_s": 6.65, "resistivity_times_mean_free_path_1e-16_ohm_m2": 19.5, "lowest_plasma_frequency_eV": 3.01, "highest_plasma_frequency_eV": 6.1, "resistivity_times_mean_free_path_along_best_axis_1e-16_ohm_m2": 11.0, "resistivity_times_mean_free_path_along_worst_axis_1e-16_ohm_m2": 31.9}, "structure": {"cell": {"a": 7.799, "c": 4.096}, "sites": [["Ca", "4g", 0.1791, 0.6791, 0], ["Ag", "4h", 0.377, 0.877, 0.5], ["Sn", "2b", 0, 0, 0.5]], "relaxed_in": "r²SCAN", "starting_structure": "a calculated one from the Alexandria database"}, "ground_state": {"method": "r²SCAN", "program": "dft", "energy_above_hull_meV_per_atom": 82, "magnetic_order": "none"}, "notes_on_the_results": {"notes": ["The plasma frequency is 3.01 eV in the ab plane and 6.10 along c, with a root mean square of 4.30. On their own k-mesh, these sums have 0.40 states per eV and atom at the Fermi level.", "The resistivity times λ is 31.9 × 10⁻¹⁶ Ω m² in the ab plane and 11.0 along c, with a harmonic mean of 19.5.", "The remaining notes are on the crystal's structure and ground state.", "Another structure of this formula, one from OQMD in space group C2/c, lies 75 meV per atom below the crystal."]}, "run_times": {"this_property": ["r²SCAN single point with band energies (10 atoms, 180 k-points, bands at 42 k-points): 24 s on 4 vCPUs (Intel Xeon).", "r²SCAN single point with band energies, 4 runs (10 atoms, 180 k-points): from 18 s (bands at 96 k-points) to 31 s (bands at 320 k-points) on 16 vCPUs (Intel Xeon), summing to 93 s.", "BoltzTraP2, band interpolation and Boltzmann transport, 3 runs (10 atoms, 7 bands): from 4 s (42 irreducible k-points) to 6 s (96 irreducible k-points) on 4 vCPUs (AMD EPYC), summing to 15 s.", "Together these used 27 vCPU-minutes."]}}